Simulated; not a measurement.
{"formula": "La12Co6Ag", "space_group": "Im-3", "property": "magnetocrystalline anisotropy and orbital moments", "method": {"name": "r²SCAN with spin–orbit coupling, in the projected form, by second variation, summed by tetrahedra", "program": "dft", "known_error": "On 20 ferromagnetic metals in our tests, given their measured structures and orders, it had the measured easy direction for 16 and the anisotropy constant within a factor of two for 10, but another order can reverse its sign. r²SCAN has no unique form for spins that can tilt. On 60 random magnets with small cells, in the DFT code but with smearing, older PAW data and coarser k-meshes, the spin–orbit part in its multicollinear form, which we trust less, differed from the projected form's by a median of 21%, and had the other sign for 6. In the projected form, second variation came within 10% of self-consistent runs for 56 of the 58 of those that had both."}, "notes": ["In the calculated order, spins are parallel out to 2.27 Å, and opposed in 2/3 of the Co–Co pairs at 4.11 Å. The real crystal's pattern can be another.", "The anisotropy is for 0 K, and includes the dipolar energy. We haven't tested the orbital moments against measurements.", "The remaining notes are on the crystal's structure and ground state.", "r²SCAN puts the magnetic metals Cr, Fe and Co too low in energy beside many of their compounds, so one that has been made can seem unstable, most of all where that element is among its competing phases.", "r²SCAN can give a metal moments that are too large, or that the real one lacks, and can choose the wrong order."], "caution": "The crystal's structure or ground state is in some doubt; see the notes after the results.", "structure": {"cell": {"a": 10.163}, "sites": [["La", "24g", 0, 0.193, 0.31], ["Co", "12e", 0.1115, 0, 0.5], ["Ag", "2a", 0, 0, 0]], "relaxed_in": "r²SCAN", "starting_structure": "a calculated one from the Alexandria database"}, "values": {"anisotropy_constant_MJ_per_m3": 0.12, "anisotropy_energy_meV_per_magnetic_atom": 0.066, "easy_axis": "c", "hard_axis": "b", "direction_is_clear_of_the_k_point_error": true, "orbital_moments_μB": {"spins along c": {"La": -0.004, "Co": 0.042}, "spins along a": {"La": -0.002, "Co": 0.043}}}, "ground_state": {"method": "r²SCAN", "program": "dft", "energy_above_hull_meV_per_atom": 61, "magnetic_order": "ferrimagnetic"}, "notes_on_the_results": {"notes": ["Spin–orbit coupling is added to the collinear state by second variation. In r²SCAN the spin moments within atomic spheres are La 0.00 and −0.07; Co 0.89 and −0.98 μB.", "The easiest direction is c. Spins along a cost 0.066 meV per magnetic atom more, and along b, the hardest, 0.125. The barrier between the first two is K = 0.122 MJ/m³, to within about 0.025 from the k-points and how they are summed. The order has less symmetry than the crystal, and these directions are for one of its domains.", "In meV per magnetic atom, the energy along a less that along c is made of +0.077 from spin–orbit coupling in second variation with smearing, −0.010 from removing the smearing and +0.000 from the dipolar fields between the atoms (without a sample's shape). Half the change in each element's spin–orbit energy is La +0.028, Co +0.044, Ag +0.001. That splits what two elements cause together equally between them, and would add up to the first part if second order were exact.", "Orbital moments are means over a site's atoms, projected on orthogonalised (Löwdin) atomic orbitals, in second variation, and positive where parallel to the atom's spin.", "The dipolar part is summed over the spin density of the run without spin–orbit coupling. It leaves out each atom's field on itself, taking an atom to be all the points that lie nearest to it.", "In its projected form, r²SCAN sees the spin density only along the direction that is being tested, so a tilt of the spins away from that direction has no exchange field.", "The finest k-mesh has 768 points. The directions' energies are summed on it by tetrahedra, which have no smearing but converge more slowly with the k-mesh. The density, the spin and orbital moments and the elements' shares have a Gaussian smearing of 0.1 eV. The PAW data and the cutoff, of 561 eV, are the defaults of the DFT code.", "The remaining notes are on the crystal's structure and ground state.", "A non-collinear magnetic order, of which none was calculated, is likely to be lower.", "In its magnetic order, a distortion strains the crystal by up to 0.3% and shifts atoms by up to 0.01 Å, which is averaged out in the structure that is given."]}, "run_times": {"this_property": ["r²SCAN single point (19 atoms, 96 k-points, spin-polarised): 75 s on 8 vCPUs (Intel Xeon).", "NumPy and SciPy, dipolar sum over the spin density: 15 s on 8 vCPUs (Intel Xeon).", "r²SCAN single point with force-theorem magnetic anisotropy, continued from the converged state, 2 runs (19 atoms, 96 k-points, spin-polarised): 2.2 min and 9.9 min (768-point k-mesh for the non-self-consistent bands) on 8 vCPUs (Intel Xeon).", "Together these used 1.8 vCPU-hours."]}}